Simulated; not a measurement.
{"formula": "C15H13ClN2S", "space_group": "P-1", "property": "effective masses", "method": {"name": "r²SCAN+rVV10 without spin–orbit coupling or phonons, as the bare bands' conductivity masses, averaged over each edge's carriers at 300 K", "program": "The DFT code and BoltzTraP2 26.3.1"}, "notes": ["A carrier's mass is the harmonic mean over directions.", "The distance to the next band is the least at one k-point, among the states within 0.1 eV of the edge.", "Values are capped at 50 mₑ. A heavier mass is only rough, and the interpolation's noise can make it far too light.", "Coordinates of k are in the reciprocal axes of the conventional cell.", "The remaining notes are on the crystal's structure and ground state.", "In a crystal of molecules, the gap in r²SCAN+rVV10 was typically 35 to 45% narrower than by G₀W₀ in our tests."], "structure": {"cell": {"a": 8.701, "b": 9.034, "c": 9.812, "alpha": 64.98, "beta": 69.22, "gamma": 82.34}, "sites": [["C", "2i", 0.0079, 0.1342, 0.246], ["C", "2i", 0.077, 0.657, 0.1069], ["C", "2i", 0.0859, 0.4214, 0.8105], ["C", "2i", 0.0947, 0.8186, 0.0835], ["C", "2i", 0.1271, 0.586, 0.713], ["C", "2i", 0.2144, 0.5796, 0.0401], ["C", "2i", 0.2445, 0.9022, 0.9967], ["C", "2i", 0.3156, 0.1536, 0.5542], ["C", "2i", 0.3494, 0.4372, 0.7412], ["C", "2i", 0.3649, 0.6619, 0.9519], ["C", "2i", 0.3784, 0.8216, 0.9323], ["C", "2i", 0.3752, 0.455, 0.3786], ["C", "2i", 0.4024, 0.7251, 0.5752], ["C", "2i", 0.4327, 0.2958, 0.4506], ["C", "2i", 0.4816, 0.5867, 0.2846], ["H", "2i", -0.012, 0.8804, 0.1318], ["H", "2i", 0.0543, 0.0149, 0.3068], ["H", "2i", 0.0944, 0.1959, 0.1263], ["H", "2i", 0.1112, 0.8817, 0.7597], ["H", "2i", 0.2033, 0.4558, 0.0532], ["H", "2i", 0.2191, 0.1801, 0.6478], ["H", "2i", 0.2564, 0.0286, 0.9761], ["H", "2i", 0.2566, 0.1281, 0.4847], ["H", "2i", 0.2443, 0.4716, 0.3988], ["H", "2i", 0.3475, 0.8406, 0.5225], ["H", "2i", 0.3784, 0.0445, 0.6111], ["H", "2i", 0.4705, 0.6039, 0.8967], ["H", "2i", 0.4399, 0.7092, 0.2301], ["N", "2i", 0.2222, 0.3316, 0.8261], ["N", "2i", 0.297, 0.5944, 0.6693], ["S", "2i", 0.0142, 0.752, 0.6332], ["Cl", "2i", 0.4312, 0.078, 0.1749]], "relaxed_in": "r²SCAN+rVV10", "starting_structure": "a measured one from the Crystallography Open Database"}, "values": {"electron_mass_mₑ": 3.7, "electron_masses_by_direction_mₑ": {"at 19° from [11−1]": 2.0, "at 7° from [1−11]": 4.7, "at 19° from b": 8.6}, "electron_density_of_states_mass_mₑ": 3.5, "effective_density_of_conduction_states_at_300_K_per_cm3": 1.7e+20, "conduction_bottom_at": "zone-boundary point k = (0.5, 0, 0.5)", "distance_to_the_next_conduction_band_eV": 0.1, "hole_mass_mₑ": 7.7, "hole_masses_by_direction_mₑ": {"at 5° from [10−1]": 3.4, "at 20° from the normal to the ac plane": 12, "at 10° from [111]": "over 50"}, "hole_density_of_states_mass_mₑ": 8.4, "effective_density_of_valence_states_at_300_K_per_cm3": 6.1e+20, "valence_top_at": "near k = (0.28, −0.19, 0.2)", "distance_to_the_next_valence_band_eV": 0.05}, "ground_state": {"method": "r²SCAN+rVV10", "program": "dft", "energy_above_hull_meV_per_atom": 224, "magnetic_order": "none"}, "notes_on_the_results": {"notes": ["The valence band comes within 0.02 eV of its top at the zone-boundary point k = (0.5, 0, 0.5) too.", "Holes, whose edge lies at a point near k = (0.28, −0.19, 0.2): 3.43 mₑ at 5° from [10−1], 12.4 at 20° from the normal to the ac plane and 56 at 10° from [111], with a harmonic mean of 7.69. Their band comes within 0.02 eV of that edge at the zone-boundary point k = (0.5, 0, 0.5), where the gap counts as direct. Their density-of-states mass, with all bands and valleys, is 8.40 mₑ. At the edge's own wavevector, the next band lies 0.29 eV lower. Among the states within 0.1 eV of the edge, that vertical distance falls to about 0.05 eV."], "on_the_method": {"known_error": "We have no test on crystals of molecules or on bands as narrow as its electrons' and holes', whose masses depend strongly on the functional, and whose real carriers often hop as small polarons."}}, "run_times": {"this_property": ["r²SCAN+rVV10 single point with band energies, 6 runs (64 atoms, 18 k-points): from 9 s (bands at 1 k-point) to 82 s (bands at 320 k-points) on 16 vCPUs, summing to 4.3 min.", "BoltzTraP2, band interpolation and Boltzmann transport (64 atoms, 6 bands, 328 irreducible k-points): 6 s on 4 vCPUs (AMD EPYC).", "Together these used 70 vCPU-minutes."]}}